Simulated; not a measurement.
{"formula": "CaB3O3(OH)5·H2O", "space_group": "P-1", "property": "large polarons", "method": {"name": "r²SCAN+rVV10, by Fröhlich's model and Feynman's solution of it, from the band masses, the Born charges and the vibrations at Γ, with the response to a field in r²SCAN", "program": "dft", "known_error": "In our tests on six simple semiconductors and halides, the electrons' coupling lay within 20% of the value that follows from measurements in five (listed by Devreese, arXiv:cond-mat/0004497) and was half of it in CuCl (whose measured phonon we took from memory), and holes, edges of d or f bands and compounds of Pb, Bi or Po weren't tested."}, "notes": ["Masses are in electron masses, at the polar phonons' energy from each band edge, and α is the Fröhlich coupling. The model leaves out short-range forces, which can trap a carrier whatever its α.", "Here k is in the reciprocal vectors of the cell that is given.", "The remaining notes are on the crystal's structure and ground state.", "The gap in r²SCAN+rVV10 is typically 20 to 30% too narrow, by our tests."], "structure": {"cell": {"a": 6.416, "b": 6.546, "c": 8.17, "alpha": 86.74, "beta": 89.57, "gamma": 77.45}, "sites": [["Ca", "2i", 0.2446, 0.4907, 0.1237], ["H", "2i", 0.0538, 0.8734, 0.2854], ["H", "2i", 0.0603, 0.3345, 0.4013], ["H", "2i", 0.1516, 0.0404, 0.0849], ["H", "2i", 0.2242, 0.4552, 0.4748], ["H", "2i", 0.2699, 0.7593, 0.5604], ["H", "2i", 0.3344, 0.0795, 0.4001], ["H", "2i", 0.3574, 0.8214, 0.8442], ["B", "2i", 0.1684, 0.208, 0.8676], ["B", "2i", 0.3011, 0.5408, 0.7622], ["B", "2i", 0.4909, 0.1787, 0.6983], ["O", "2i", 0.0415, 0.8374, 0.1734], ["O", "2i", 0.1487, 0.437, 0.8453], ["O", "2i", 0.198, 0.6584, 0.6161], ["O", "2i", 0.2088, 0.1591, 0.0416], ["O", "2i", 0.2114, 0.3488, 0.3971], ["O", "2i", 0.3331, 0.0897, 0.7621], ["O", "2i", 0.3442, 0.929, 0.393], ["O", "2i", 0.3794, 0.6728, 0.8794], ["O", "2i", 0.4949, 0.3841, 0.7174]], "relaxed_in": "r²SCAN+rVV10", "starting_structure": "a measured one from the Crystallography Open Database"}, "values": {"electron_frohlich_coupling": 2.27, "electron_polaron_binding_meV": 195, "electron_polaron_mass_m_e": 0.96, "hole_frohlich_coupling": null, "hole_polaron_binding_meV": null, "hole_polaron_mass_m_e": null, "mean_longitudinal_polar_phonon_meV": 83}, "ground_state": {"method": "r²SCAN+rVV10", "program": "dft", "energy_above_hull_meV_per_atom": 2, "magnetic_order": "none"}, "notes_on_the_results": {"notes": ["ε∞ is 2.44 and ε₀ is 4.94, and 1/ε∞ − 1/ε₀, as a mean over directions, is 0.207. The longitudinal polar modes that screen most lie between 24 and 179 meV. One mean stands for them only roughly.", "Electrons, at Γ: the conductivity mass is 0.61, and α uses ⟨√m⟩² = 0.61. Summed over the polar modes, α is 2.27, and with a mean phonon of 83 meV the length √(ħ/2mω) is 8.6 Å. The polaron is bound by 195 meV, and its mass is 0.96.", "Holes, at Γ: the conductivity mass is 11, and α uses ⟨√m⟩² = 15. Summed over the polar modes, α is 11.33, and with a mean phonon of 83 meV the length √(ħ/2mω) is 1.7 Å. The polaron is bound by 1370 meV, and its mass is 2600. By direction and band, the masses run from about 8.9 to 48 or more, so one mass stands for them only roughly. The polaron's binding and mass are unsure, since so strongly coupled a carrier may well trap itself and hop, which a large polaron's model doesn't describe. None of these numbers for the holes counts as a value, since in r²SCAN+rVV10 another valley at a point near k = (0.38, 0.41, −0.07), or a flat stretch of the band, lies within 0.05 eV of their edge, and the model leaves that out."]}, "run_times": {"this_property": ["r²SCAN+rVV10 finite-difference Γ-point phonons with their ground state (40 atoms, 32 k-points): 19 min on 16 vCPUs (Intel Xeon).", "r²SCAN DFPT permittivity and Born charges with their ground state (40 atoms, 32 k-points, further k-points of its own for the field's response): 40 s on 16 vCPUs (Intel Xeon).", "r²SCAN+rVV10 single point with band energies, 3 runs (40 atoms, 32 k-points): from 5 s to 16 s (both of those: bands at 15 k-points) on 16 vCPUs, summing to 34 s.", "Together these used 5.3 vCPU-hours."]}}